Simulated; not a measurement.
{"formula": "Hf2TiAl", "space_group": "Pmma", "property": "electric field gradients and quadrupole couplings", "method": {"name": "r²SCAN", "program": "dft", "known_error": "In our tests on 74 crystals, 83 quadrupole couplings of various elements lay typically 10% from the measured ones, and within 25% four times in five, though small ones can be far off."}, "notes": ["The gradients are for atoms at rest. Vzz is the tensor's principal value of largest size. A coupling is the size of eQVzz/h, for the isotope's tabulated quadrupole moment Q (Stone, IAEA, INDC(NDS)-0833, 2021). A site's number counts its element's sites in the structure's order.", "Spin–orbit coupling is left out, which can move the gradients at and beside Hf. In our tests it moved some heavy elements' by next to nothing, and Bi's in Bi₂Se₃ by over half."], "caution": "Some of these results are doubtful; see the notes after them.", "structure": {"cell": {"a": 4.476, "b": 3.11, "c": 11.126}, "sites": [["Hf", "2e", 0.25, 0, 0.166], ["Hf", "2f", 0.25, 0.5, 0.6724], ["Ti", "2e", 0.25, 0, 0.4274], ["Al", "2f", 0.25, 0.5, 0.9357]], "relaxed_in": "r²SCAN", "starting_structure": "a calculated one from the Alexandria database"}, "values": {"sites": {"Hf1": {"Vzz_1e21_V_per_m2": -17.6, "asymmetry": 0.43, "isotope": "177Hf", "quadrupole_coupling_size_MHz": 1436, "highest_NQR_line_MHz": 302}, "Hf2": {"Vzz_1e21_V_per_m2": -17.3, "asymmetry": 0.21, "isotope": "177Hf", "quadrupole_coupling_size_MHz": 1406, "highest_NQR_line_MHz": 300}, "Ti": {"Vzz_1e21_V_per_m2": 1.55, "asymmetry": 0.75, "isotope": "49Ti", "quadrupole_coupling_size_MHz": 9.26, "highest_NQR_line_MHz": 1.87}, "Al": {"Vzz_1e21_V_per_m2": 1.92, "asymmetry": 0.39, "Vzz_axis": "along b", "isotope": "27Al", "quadrupole_coupling_size_MHz": 6.8, "highest_NQR_line_MHz": 1.98}}}, "ground_state": {"method": "r²SCAN", "program": "dft", "energy_above_hull_meV_per_atom": 76, "magnetic_order": "none"}, "notes_on_the_results": {"notes": ["By Löwdin's projections, Al's p orbital along the axis of Vzz holds 0.73 electrons, and the two across it 0.83 each on average. These counts move charge from anions to cations, so they compare only between sites with like neighbours, and to about 0.03 electron. In our tests an imbalance of under 0.2 electron followed the gradient poorly.", "At Hf1, Hf2 and Ti, a coarser mesh of k-points may change the gradient by up to a quarter, or by 0.04 × 10²¹ V/m² where it is small."]}, "run_times": {"this_property": ["r²SCAN single point with electric field gradients, 2 runs (8 atoms): 22 s (1,120 k-points) and 41 s (2,470 k-points) on 16 vCPUs (Intel Xeon).", "r²SCAN single point (8 atoms, 576 k-points): 36 s on 4 vCPUs (Intel Xeon).", "Together these used 19 vCPU-minutes."]}}